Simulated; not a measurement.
{"material": "amorphous In₈Se₅₆S₃₆", "nominal_atomic_percent": {"In": 8.0, "S": 36.0, "Se": 56.0}, "how_its_cells_were_made": "A learned potential (a NEP) cooled 6 melts of about 100 atoms (starting temperature 1200 K) at 0.7 K/ps, under 0.3 GPa, and another, PET-MAD, annealed them. VASP, in r²SCAN+rVV10 without spin, then relaxed each glass's atoms and volume at 0 K. The melts were cooled under a load, which was chosen to bring six trial glasses near their measured densities. So fast a quench leaves more disorder than a real glass has, and the composition may really crystallise or unmix.", "cell": "Number 3 of 6. One cell's values scatter about the glass's.", "atoms_in_the_cell": {"In": 8, "S": 36, "Se": 56}, "structure": {"method": "A learned potential's quench, last relaxed in r²SCAN+rVV10 by our DFT code.", "cubic_cell_side_angstrom": 14.355, "positions_angstrom": {"In": [[9.46, 13.19, 1.87], [11.24, 5.26, 13.24], [5.8, 4.93, 2.01], [8.86, 6.84, 1.33], [8.22, 5.77, 5.75], [6.41, 5.21, 12.55], [8.13, 2.54, 0.44], [11.17, 1.34, 0.13]], "S": [[5.82, 3.44, 14.17], [2.99, 11.91, 2.12], [3.83, 12.03, 11.93], [9.59, 3.67, 5.92], [12.48, 2.89, 5.01], [12.55, 8.89, 8.62], [9.59, 11.01, 9.06], [0.13, 9.09, 8.05], [12.35, 8.95, 3.6], [1.31, 0.68, 5.93], [0.88, 7.36, 3.57], [12.48, 11.63, 0.74], [8.26, 4.48, 2.23], [3.8, 7.26, 7.26], [13.36, 7.26, 4.28], [7.74, 7.14, 7.8], [4.27, 9.29, 9.78], [11.6, 4.28, 9.84], [8.1, 10.87, 5.77], [0.1, 12.48, 10.88], [1.1, 11.24, 2.13], [2.65, 0.68, 13.29], [5.86, 2.86, 5.21], [8.33, 9.9, 13.89], [6.23, 10.27, 6.39], [6.94, 2.49, 10.27], [3.62, 0.4, 10.09], [10.94, 4.21, 4.48], [8.34, 12.69, 6.68], [9.6, 9.29, 0.97], [13.83, 5.69, 7.5], [2.65, 8.49, 6.14], [9.88, 13.61, 13.71], [2.24, 13.21, 5.66], [12.81, 1.3, 10.9], [14.04, 1.35, 2.41]], "Se": [[5.75, 7.92, 10.65], [3.43, 4.31, 2.86], [0.65, 0.84, 8.06], [9.96, 3.01, 12.86], [5.23, 11.89, 13.66], [11.07, 14.17, 8.17], [13.83, 6.4, 11.23], [11.56, 11.88, 8.53], [13.22, 10.79, 11.55], [13.88, 4.66, 12.81], [0.54, 11.26, 7.85], [9.47, 4.72, 9.62], [11.22, 8.47, 6.84], [5.76, 14.08, 4.64], [13.01, 7.59, 0.81], [13.79, 14.16, 12.18], [3.13, 1.27, 0.93], [5.76, 5.11, 5.16], [8.03, 14.33, 5.2], [9.52, 11.31, 11.25], [3.73, 8.99, 4.24], [4.36, 1.38, 11.86], [9.01, 9.04, 11.92], [11.65, 12.1, 2.75], [0.32, 9.66, 13.04], [6.67, 8.14, 3.88], [6.2, 4.61, 10.04], [11.49, 5.84, 1.45], [0.67, 6.65, 1.38], [9.74, 1.39, 2.35], [11.79, 7.49, 11.78], [4.14, 10.47, 0.8], [7.87, 0.2, 13.37], [3.06, 5.17, 7.03], [8.67, 6.41, 13.06], [13.64, 1.95, 0.31], [4.94, 11.35, 10.17], [5.34, 2.07, 7.16], [9.02, 7.65, 4.1], [7.49, 1.88, 8.25], [12.56, 3.95, 7.84], [14.11, 3.22, 3.57], [4.83, 7.29, 12.74], [1.27, 8.03, 11.75], [0.04, 12.65, 0.66], [9.53, 7.04, 9.03], [10.75, 0.65, 10.32], [4.72, 11.01, 4.91], [0.63, 11.7, 5.49], [5.98, 13.75, 2.31], [1.36, 5.22, 8.62], [7.32, 11.84, 2.14], [2.28, 2.03, 9.2], [11.96, 10.21, 5.43], [6.12, 7.56, 1.61], [2.33, 3.57, 0.96]]}}, "density": {"method": "The volume that VASP's r²SCAN+rVV10 gave after the learned potential's quench.", "known_error": "It was about 4% under the measured density in 32 chalcogenide glasses and films.", "g_per_cm3": 3.65}, "thermal_conductivity": {"method": "Calculated by the harmonic theory of Allen and Feldman, in r²SCAN+rVV10 without spin, by our plane-wave PAW DFT code. That relaxed the cell's atoms again at its volume, to 0.003 eV/Å, and found its force constants by perturbation theory, at 300 eV and Γ. They were interpolated to 4×4×4 wavevectors. The long-ranged forces of the Born charges are left out in this cell, where the filled and empty levels at that k-point, which may be a defect's, lie within 0.5 eV, and the levels there are smeared by 0.05 eV. A mode's diffusivity sums its couplings to the others by the heat flux, and we gave that sum's delta function a Gaussian's standard deviation of 0.42 meV, which is four spacings of the lower half of the modes. The modes have Bose–Einstein statistics, and the structure is frozen at every temperature. Anharmonicity, the long free paths of sound waves, any electrons' heat and a film's interfaces are left out.", "known_error": "It usually reads low, and it failed its check on changes. For about 35 chalcogenide glasses and films at room temperature, it gave a median of about 0.75 of the measured value, and 0.6 to 1.15 for eight in ten. Most bulk selenides read about 0.7, as did Ge₂Sb₂Te₅, the best-measured film, while one laboratory's films and two Te-rich glasses mostly read high. It followed the changes among bulk Ge–Ga–Se glasses, but among like tellurides it did worse than assuming none. Other temperatures are unchecked, and many such glasses soften or crystallise below 600 K.", "at_300_k_w_per_m_k": 0.13, "along_x_y_and_z_at_300_k_w_per_m_k": [0.124, 0.136, 0.131], "by_temperature_w_per_m_k": {"100 K": 0.121, "150 K": 0.126, "200 K": 0.128, "250 K": 0.129, "300 K": 0.13, "400 K": 0.131, "500 K": 0.131, "600 K": 0.131}}, "run_times": ["r²SCAN+rVV10 relaxation, perturbation theory and Allen–Feldman sums in our DFT code (100 atoms): 770 s on 16 vCPUs (AMD EPYC)."]}